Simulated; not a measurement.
{"formula": "CaBi2ZrO6", "space_group": "R3", "property": "electronic permittivity and Born charges", "method": {"name": "HSE06 perturbation theory, with the ions held, on the structure from r²SCAN", "program": "dft", "known_error": "In our tests of HSE06 on 19 crystals without moments, the electronic permittivity was typically 2% from the measured one, and at worst 35% too low."}, "notes": ["The indices and the reflectance, at normal incidence, hold well below the gap and above the vibrations, and the polarisability is by Clausius and Mossotti's relation. A single permittivity is a mean over directions, and the single index and the reflectance follow from the mean electronic permittivity. The principal indices are listed lowest first, and the birefringence is their spread.", "Tensors have x along a and y in the plane of a and b, and a Born tensor is that of the atom at its site's listed position, with a row for each direction of the field. An element's sites are numbered in the structure's order.", "The structure's stability wasn't tested in HSE06.", "The values leave out spin–orbit coupling.", "The remaining notes are on the crystal's structure and ground state.", "With spin–orbit coupling a gap in r²SCAN is usually too narrow, so it needn't be nearer the real one than the gap without."], "values": {"electronic_permittivity": 4.79, "refractive_index": 2.19, "principal_refractive_indices": [2.148, 2.207, 2.207], "birefringence": 0.059, "reflectance_below_the_gap": 0.139, "electronic_polarisability_Å3_per_formula_unit": 20.1, "electronic_permittivity_tensor": [[4.87, 0, 0], [0, 4.87, 0], [0, 0, 4.62]], "born_charges_e": [{"site": "Ca", "mean": 2.55, "tensor": [[2.62, 0.11, 0], [-0.11, 2.62, 0], [0, 0, 2.4]]}, {"site": "Bi1", "mean": 4.6, "tensor": [[4.97, -0.5, 0], [0.5, 4.97, 0], [0, 0, 3.86]]}, {"site": "Bi2", "mean": 4.26, "tensor": [[4.06, 0.43, 0], [-0.43, 4.06, 0], [0, 0, 4.67]]}, {"site": "Zr", "mean": 4.73, "tensor": [[4.96, 0.18, 0], [-0.18, 4.96, 0], [0, 0, 4.27]]}, {"site": "O1", "mean": -2.76, "tensor": [[-3.34, -0.49, 0.46], [-0.69, -2.54, -0.74], [0.59, -0.76, -2.4]]}, {"site": "O2", "mean": -2.62, "tensor": [[-1.96, 0.15, -0.23], [0.49, -3.23, -0.76], [-0.34, -0.63, -2.66]]}]}, "structure": {"cell": {"a": 5.932, "c": 14.879}, "sites": [["Ca", "3a", 0, 0, 0], ["Bi", "3a", 0, 0, 0.2172], ["Bi", "3a", 0, 0, 0.714], ["Zr", "3a", 0, 0, 0.5042], ["O", "9b", 0.0148, 0.4199, 0.7804], ["O", "9b", 0.0271, 0.7503, 0.6087]], "relaxed_in": "r²SCAN", "starting_structure": "a calculated one from the Alexandria database"}, "ground_state": {"method": "r²SCAN", "program": "dft", "energy_above_hull_meV_per_atom": 46, "magnetic_order": "none"}, "notes_on_the_results": {"notes": ["The remaining notes are on the crystal's structure and ground state.", "Without spin–orbit coupling, a wide gap in r²SCAN of an oxide of Bi is typically within about 10% of the measured edge of absorption."]}, "run_times": {"this_property": ["HSE06 single point (10 atoms, 16 k-points): 10 s on 16 vCPUs (Intel Xeon).", "HSE06 DFPT permittivity and Born charges with their ground state (10 atoms, 16 k-points, 32-point k-mesh for the field's response in a reduced basis, 384-point k-mesh for the sum of the electric susceptibility, 2×2×2 k-mesh for the exact exchange in that response): 17 min on 16 vCPUs (Intel Xeon).", "Together these used 4.6 vCPU-hours."]}}